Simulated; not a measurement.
{"formula": "GeSi", "space_group": "F-43m", "property": "point defect", "of": {"defect": "Sr on Ge's site"}, "method": {"name": "DD-RSH-CAM supercell at one k-point, with the atoms relaxed from where r²SCAN left them after a search in PBEsol, and corrected for its size, with r²SCAN's changes of energy in a larger supercell of 256 atoms", "program": "VASP 6.6.1, with our DFT code for the band gap and the permittivities, our DFT code for the step to the valence-band top, and pydefect 0.10.1 for the correction", "known_error": "This sort of defect wasn't checked systematically, but donors' levels deeper than 0.1 eV were 0.4 eV from measured ones on average, and anion vacancies' 0.2 eV; those tests had no larger supercell and no relaxation in the hybrid. This method failed a later check on impurities of many sorts, though it would have passed without the cases in Ge. It missed 6 of 24 measured levels, and we allowed at most a fifth. With each missed one put at a band edge, it was off by 19% of the gap on average, and a guess of mid-gap by 28%. That leaves out 82 more, which it hadn't settled or hadn't been run for. Of the 17 in hosts other than Ge it missed 3, and was off by 14%, against that guess's 25%. Any check of this hybrid's levels against measurement, here or in the notes, used r²SCAN's step from the supercell's highest filled level to the valence-band top. None was repeated with the hybrid's own step, which is used here. That step is calculated in our DFT code, and is taken to be the same in VASP. None of our checks against measurement used the larger supercell that is used here, or its k-point."}, "notes": ["Charges from 0 to −2 were calculated, in a supercell of 54 atoms whose images lie 11.8 Å apart. There, at one mean-value k-point, away from Γ, VASP relaxed ten defect structures with PBEsol, and then, with r²SCAN, the best at each charge that the defect held. A relaxation stops, often at its first step in the second functional, once it is predicted to gain under 4 meV more in the first or 8 meV in the second, and that gain is counted. One that runs out of steps may have up to 50 meV left. The size correction (after Kumagai and Oba) uses a static permittivity of 13.0."], "caution": "Some of these results are doubtful; see the notes after them.", "values": {"host_band_gap_eV": 1.01, "stable_charges": null, "transition_levels": [{"charges": "0/-1", "above_valence_band_eV": 0.33, "below_conduction_band_eV": 0.68}, {"charges": "-1/-2", "above_valence_band_eV": null, "below_conduction_band_eV": null}]}, "structure": {"cell": {"a": 5.545}, "sites": [["Ge", "4a", 0, 0, 0], ["Si", "4c", 0.25, 0.25, 0.25]], "relaxed_in": "r²SCAN", "starting_structure": "a calculated one from the Materials Project"}, "ground_state": {"method": "r²SCAN", "program": "our DFT code", "energy_above_hull_meV_per_atom": 13, "magnetic_order": "none"}, "notes_on_the_results": {"notes": ["VASP then relaxed the perfect cell and three of the defect's structures in DD-RSH-CAM, on the same lattice. The perfect cell's atoms hardly moved. The valence-band top is the perfect cell's highest level, moved by DD-RSH-CAM's own step from its k-point to the true top, and the gap of 1.0 eV is DD-RSH-CAM's by our DFT code. The step from the perfect cell's highest filled level to the valence-band top is 0.23 eV, by two DD-RSH-CAM runs in our DFT code on r²SCAN's structures: the perfect supercell at its one k-point, and the crystal's own cell on a k-mesh. Having only one k-point shifts that level, usually downwards through the exact exchange, and counting the step from it cancels that error. DD-RSH-CAM's share of exact exchange falls from 100% at short range to 8% at long range, which is the inverse of the crystal's electronic permittivity, and is half way between at 0.4 Å.", "With r²SCAN, VASP also relaxed the states that come within 1 eV of being stable in a larger supercell, of 256 atoms whose images lie 19.2 Å apart, and corrected them likewise. That changed their energies by +0.98 eV at 0, +0.45 eV at −1 and +0.08 eV at −2. That cell is body-centred cubic, and its one k-point, the zone's corner P, at (¼, ¼, ¼), keeps the whole symmetry of a tetrahedral site. The first cell's k-point doesn't, and so it splits degenerate levels, and can lower a defect's energy and distort it falsely. So a distortion that is described here may be partly or wholly false. DD-RSH-CAM wasn't run in that cell, and its energies at those charges are given the same changes. A still larger cell might move a level by up to as much again, either way.", "The structure changes from the first supercell to the larger, by about 0.5 Å at a charge of 0 and 0.3 Å at a charge of −1. So that change of energy includes a change of form, which the hybrid may not share, and the levels beside such a charge are less sure.", "Only one spin was run at each charge in the larger supercell. At a charge of 0, a state with more unpaired electrons may lie as low there or lower, and would then move any level beside that charge. So near a band edge, and at so high a charge, (−1/−2) may not lie in the gap at all, given the error of the correction for the cell's size. In the larger supercell the last filled orbital at a charge of 0 is the defect's own, and lies in the gap, so a charge of +1 may well be stable too. That leaves the list of stable charges and the level (−1/−2) unsettled.", "As the Fermi level rises through the gap, the defect's charge seems to go from 0 to −1, then −2. (0/−1) lies 0.33 eV above the valence-band top and 0.68 eV below the conduction-band bottom. (−1/−2) isn't settled, and came out 0.75 eV above the valence-band top and 0.25 eV below the conduction-band bottom. No positive state was found to be stable in the gap.", "At a charge of −2, it has 6 Si at 3.03 to 3.54 Å and 4 Ge at 3.26 Å, where Ge had 4 Si at 2.40 Å, and lies 1.2 Å off the site, and 2 Si atoms have moved 1.3 Å away from the defect's site. At a charge of −1, with one unpaired electron and 35% of the atoms' spin on one Si and one Ge, it has 4 Si at 2.81 to 2.98 Å and 2 Ge at 3.15 Å, where Ge had 4 Si at 2.40 Å, and lies 1.2 Å off the site, and one Si atom has moved 1.4 Å away from the defect's site. At a charge of 0, it has 5 Si at 2.81 to 3.41 Å and 4 Ge at 3.17 to 3.40 Å, where Ge had 4 Si at 2.40 Å, and lies 1.3 Å off the site, and one Si atom has moved 1.3 Å away from the defect's site.", "The defect's own relaxation in DD-RSH-CAM gained 0.01 eV at 0, 0.01 eV at −1 and 0.01 eV at −2.", "No figures are given for its capture of an electron at a charge of 0, since the atoms' relaxation between the two charges was calculated only in the first supercell, whose k-point can distort them falsely.", "No run was made at a positive charge, since the search stops where PBEsol shows no level of the defect's own for more holes, so such a state isn't ruled out.", "Each charge's spin was chosen at a k-point that splits degenerate levels, and in PBEsol unless another came close there, so a higher one may be the true one. At a charge of 0 the larger supercell changed the energy by far more than is usual, which may come from the first cell's k-point or from a change of structure, so the energies and levels there are less sure. Only the nearest neighbours are listed, so longer bonds may be left out.", "Another form of this crystal is 5 meV per atom lower, so this one may be unstable to a distortion that this supercell can't hold.", "The remaining notes are on the crystal's structure and ground state.", "At its size, the gap in r²SCAN is typically 20 to 40% too narrow, by our tests, and can be under half the real one."]}, "run_times": {"this_property": ["Our DFT code, r²SCAN DFPT permittivity and Born charges with their ground state (2 atoms, 7×7×7 k-mesh, 10×10×10 k-mesh for the density and further k-points of its own for the field's response): 20 s on 4 vCPUs (Intel Xeon Platinum 8488C).", "Our DFT code, RPA@r²SCAN dielectric matrix at one q-point with its ground state (2 atoms, 2×2×2 k-mesh, 383 empty bands, 150 eV screening cutoff): 2 s on 4 vCPUs (AMD EPYC).", "Our DFT code, DD-RSH-CAM single point (2 atoms, 7×7×7 k-mesh): 4 s on 16 vCPUs (AMD EPYC).", "Our DFT code, DD-RSH-CAM's screened stand-in single point with band energies (2 atoms, 7×7×7 k-mesh, bands at 3 k-points): 7 s on 16 vCPUs (AMD EPYC).", "Our DFT code, r²SCAN single point (2 atoms, 6×6×6 k-mesh): 2 s on 4 vCPUs (AMD EPYC 9R05).", "Our DFT code, HSE06 single point with band energies (2 atoms, 7×7×7 k-mesh, bands at 3 k-points): 6 s on 16 vCPUs (AMD EPYC).", "Our DFT code, r²SCAN single point with band energies (2 atoms, 432 k-points, bands at 4 k-points): 3 s on 4 vCPUs (Intel Xeon 6975P-C).", "Our DFT code, r²SCAN DFPT Γ-point phonons, permittivity and Born charges with their ground state (2 atoms, 7×7×7 k-mesh, 10×10×10 k-mesh for the density and further k-points of its own for the field's response): 12 s on 4 vCPUs (Intel Xeon 6975P-C).", "pydefect, finite-size charge corrections, 14 runs: 2 to 5 s each on 4 vCPUs, summing to 37 s.", "Our DFT code, DD-RSH-CAM single point of the perfect supercell for the step to the valence-band top (54 atoms, 1 k-point): 11 s on 16 vCPUs (Intel Xeon).", "Our DFT code, DD-RSH-CAM single point with band edges for the step to the valence-band top (2 atoms, 576 k-points): 10 s on 16 vCPUs (Intel Xeon).", "Its runs, timed or not, include those on the perfect crystal, and the semilocal search for the defect's structures."]}}